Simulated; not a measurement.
{"series": "Loss of F from SiFₙ as a radical, in the gas", "what_changes": "the number of ligands, n", "about": "These values are gathered from the members' own records, and the series may have further members that aren't given here. A pair of members is compared in the methods that have both. The methods disagree on it if two put it in opposite orders, each by more than any stated margin, and it's otherwise too close to tell if one is within that margin. Signs are counted likewise. A percentage is null where the mean size is within the margin. Agreement between methods doesn't show that they're right.", "quantities": [{"quantity": "the reaction's enthalpy at 298 K, in kJ/mol", "methods_and_checks": ["Single points, in Gaussian bases, on PBE0-D3(BJ) structures, with shared vibrational and spin–orbit terms. CCSD(T) is in a triple-zeta basis, with MP2's correction to quadruple zeta. A member may never have been made. The check that follows covers only the members that are marked as within it. On 36 measured main-group bond enthalpies (nearly all to H, halogens or alkyls, and none of them to Ga or In), ωB97M-V is off by a mean of 10 kJ/mol (3.1%), and passes the marks that were set beforehand."], "members": [{"member": "SiF4", "note": "It's within the check.", "ωB97M-V": 681.2, "PBE0-D3(BJ)": 654.2, "r²SCAN-D4": 664.1, "ωB97M(2)": 675.5, "CCSD(T)": 686.8}, {"member": "SiF3", "note": "It's within the check.", "ωB97M-V": 415.7, "PBE0-D3(BJ)": 438.4, "r²SCAN-D4": 465.3, "ωB97M(2)": 423.6, "CCSD(T)": 436.1}, {"member": "SiF2", "note": "It's within the check.", "ωB97M-V": 647.5, "PBE0-D3(BJ)": 621.4, "r²SCAN-D4": 633.5, "ωB97M(2)": 642.7, "CCSD(T)": 640.8}, {"member": "SiF", "note": "It's within the check.", "ωB97M-V": 593.4, "PBE0-D3(BJ)": 575.6, "r²SCAN-D4": 584.8, "ωB97M(2)": 583.2, "CCSD(T)": 580.4}], "agreement": {"margin": 4.0, "all methods": {"on_each_member's_sign": {"agree": 4, "disagree": 0}, "on_each_pair's_order": {"agree": 6, "disagree": 0}}, "PBE0-D3(BJ) against ωB97M-V": {"on_each_member's_sign": {"agree": 4, "disagree": 0}, "on_each_pair's_order": {"agree": 6, "disagree": 0}, "mean_difference": -12.0, "mean_absolute_difference_as_percent_of_the_mean_size": 4.0, "mean_absolute_difference_in_changes_between_members_as_percent_of_their_mean_size": 18.5}, "r²SCAN-D4 against ωB97M-V": {"on_each_member's_sign": {"agree": 4, "disagree": 0}, "on_each_pair's_order": {"agree": 6, "disagree": 0}, "mean_difference": 2.47, "mean_absolute_difference_as_percent_of_the_mean_size": 3.8, "mean_absolute_difference_in_changes_between_members_as_percent_of_their_mean_size": 24.2}, "ωB97M(2) against ωB97M-V": {"on_each_member's_sign": {"agree": 4, "disagree": 0}, "on_each_pair's_order": {"agree": 6, "disagree": 0}, "mean_difference": -3.2, "mean_absolute_difference_as_percent_of_the_mean_size": 1.2, "mean_absolute_difference_in_changes_between_members_as_percent_of_their_mean_size": 6.5}, "CCSD(T) against ωB97M-V": {"on_each_member's_sign": {"agree": 4, "disagree": 0}, "on_each_pair's_order": {"agree": 6, "disagree": 0}, "mean_difference": 1.57, "mean_absolute_difference_as_percent_of_the_mean_size": 2.0, "mean_absolute_difference_in_changes_between_members_as_percent_of_their_mean_size": 13.2}}}, {"quantity": "the length of the bond that breaks, in Å", "methods_and_checks": ["Relaxed in PBE0-D3(BJ), in the DFT code. On 33 measured gas-phase bond lengths, PBE0-D3(BJ) is off by a mean of 0.009 Å (0.5%), and passes the marks that were set beforehand."], "members": [{"member": "SiF4", "PBE0-D3(BJ)": 1.561}, {"member": "SiF3", "PBE0-D3(BJ)": 1.581}, {"member": "SiF2", "PBE0-D3(BJ)": 1.602}, {"member": "SiF", "PBE0-D3(BJ)": 1.612}]}]}